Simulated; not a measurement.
{"formula": "LaNiCu11", "space_group": "C2/m", "property": "electric field gradients and quadrupole couplings", "method": {"name": "r²SCAN", "program": "our DFT code", "known_error": "In our tests on 74 crystals, 83 quadrupole couplings of various elements lay typically 10% from the measured ones, and within 25% four times in five, though small ones can be far off."}, "notes": ["The gradients are for atoms at rest. Vzz is the tensor's principal value of largest size. A coupling is the size of eQVzz/h, for the isotope's tabulated quadrupole moment Q (Stone, IAEA, INDC(NDS)-0833, 2021). A site's number counts its element's sites in the structure's order.", "The gradient at Ni is less sure than the known error says. In our repeats of gradients over 0.3 × 10²¹ V/m² that passed our other checks, our DFT code's and VASP's sizes differed by over a quarter at 17 of 48 sites of Ni and 12 of 44 of Ir, against 4% of all others."], "caution": "Some of these results are doubtful; see the notes after them.", "values": {"sites": {"La": {"Vzz_1e21_V_per_m2": -1.03, "asymmetry": 0.66, "isotope": "139La", "quadrupole_coupling_size_MHz": 5.14, "highest_NQR_line_MHz": 1.05}, "Ni": {"Vzz_1e21_V_per_m2": 4.18, "asymmetry": 0.45, "isotope": "61Ni", "quadrupole_coupling_size_MHz": 16.4, "highest_NQR_line_MHz": 8.46}, "Cu1": {"Vzz_1e21_V_per_m2": 4.94, "asymmetry": 0.93, "Vzz_axis": "at 63° to its shortest bond (to Cu)", "isotope": "63Cu", "quadrupole_coupling_size_MHz": 26.3, "highest_NQR_line_MHz": 14.9}, "Cu2": {"Vzz_1e21_V_per_m2": 4.61, "asymmetry": 0.76, "Vzz_axis": "at 66° to its shortest bond (to Cu)", "isotope": "63Cu", "quadrupole_coupling_size_MHz": 24.5, "highest_NQR_line_MHz": 13.4}, "Cu3": {"Vzz_1e21_V_per_m2": -4.22, "asymmetry": 0.14, "Vzz_axis": "at 34° to its shortest bond (to Cu)", "isotope": "63Cu", "quadrupole_coupling_size_MHz": 22.4, "highest_NQR_line_MHz": 11.3}, "Cu4": {"Vzz_1e21_V_per_m2": 3.81, "asymmetry": 0.48, "Vzz_axis": "towards a neighbouring Cu", "isotope": "63Cu", "quadrupole_coupling_size_MHz": 20.3, "highest_NQR_line_MHz": 10.5}}}, "structure": {"cell": {"a": 4.821, "b": 12.006, "c": 6.374, "beta": 111.15}, "sites": [["La", "2a", 0, 0, 0], ["Ni", "2c", 0, 0, 0.5], ["Cu", "2d", 0, 0.5, 0.5], ["Cu", "4e", 0.25, 0.25, 0], ["Cu", "8j", 0.1159, 0.3835, 0.2338], ["Cu", "8j", 0.1685, 0.1775, 0.3588]], "relaxed_in": "r²SCAN", "starting_structure": "a calculated one from the Alexandria database"}, "ground_state": {"method": "r²SCAN", "program": "our DFT code", "energy_above_hull_meV_per_atom": 40, "magnetic_order": "none"}, "notes_on_the_results": {"notes": ["By Löwdin's projections, Cu1's d orbitals hold 9.76 electrons, and dxy + dx²−y² − (dxz + dyz)/2 − dz² is 0.00, with z along the axis of Vzz; Cu2's d orbitals hold 9.77 electrons, and dxy + dx²−y² − (dxz + dyz)/2 − dz² is +0.01, with z along the axis of Vzz; Cu3's d orbitals hold 9.76 electrons, and dxy + dx²−y² − (dxz + dyz)/2 − dz² is +0.02, with z along the axis of Vzz. These counts move charge from anions to cations, so they compare only between sites with like neighbours, and to about 0.03 electron. A positive imbalance makes Vzz more positive, but uneven p orbitals, which aren't counted, often outweigh it.", "At La and Ni, a coarser mesh of k-points may change the gradient by up to a quarter, or by 0.04 × 10²¹ V/m² where it is small.", "Where the asymmetry is near 1, Vzz's sign and axis say little."]}, "run_times": {"this_property": ["Our DFT code, r²SCAN single point with electric field gradients, 2 runs (13 atoms): 30 s (1,120 k-points) and 33 s (560 k-points) on 16 vCPUs (AMD EPYC).", "Our DFT code, r²SCAN single point (13 atoms, 560 k-points): 37 s on 16 vCPUs (AMD EPYC).", "Together these used 27 vCPU-minutes."]}}